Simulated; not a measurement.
{"capacitor": "A film of polar (Pca2₁) Hf₀.₅Zr₀.₅O₂ (111), 6 cation planes thick, at the polar bulk's lattice, between Mo-ended MoN(0001) electrodes", "model": "It's a periodic stack at 0 K, which starts as one domain with abrupt, coherent interfaces, though the search may move their outermost anions. One slab of the electrode joins the film's top to the next image's bottom, which shorts the capacitor. The cell's area is 45.3 Å², each plane has 4 of the film's cations, and the electrodes are strained onto it. The alloy is one ordered arrangement, with the same composition in every layer, so its gap can differ from a random alloy's. Unless a change is named, the film starts stoichiometric, with each face ending in a whole plane of O, one for each outermost cation. Its polar axis is at about 55° to its normal. Polarisation is counted from the cubic fluorite's, with every O kept between its two planes of cations.", "method": "Plane-wave PAW DFT in VASP 6.6.1 at 520 eV, with 4 irreducible k-points, Gaussian smearing of 0.15 eV and no spin. For each face the learned potential PET-MAD proposed structures, from a basin-hopping search of the registry and the outermost atoms' places, at one orientation of the electrode. Where it found several low ones, they were ranked by three DFT steps each, in a film of 4 cation planes whose middle was held as in the bulk. The whole stack's atoms and its third cell vector were then relaxed in r²SCAN+rVV10, with PET-MAD proposing the steps. Every other method is a single point on that structure. A barrier is the distance from the Fermi level to the film's band edge, extrapolated to its outermost cations along the straight line of the electrostatic potential at its middle's atoms, whose slope is the field. In a polar (001) fluorite that line is fitted with a tail from each face, which falls to 31% a plane, so its field is the one that the middle would have without the faces' distortions. r²SCAN+rVV10's edges are those of a crystal that repeats the film's middle, on a Γ-centred mesh and without spin–orbit coupling. Each other method's edges are those, moved by its difference from r²SCAN+rVV10 in the bulk. r²SCAN+rVV10, PBEsol, LDA and RPBE, whose gaps are too small, are each self-consistent in the whole stack, as is TASK, whose gap is wider. The values with HSE06's edges keep r²SCAN+rVV10's potential and Fermi level in the stack. The polarisation is the Berry phase of the crystal that repeats the middle, and the displacement field adds the electrons' response to the film's field, by PBEsol's optical permittivity. A layer's offset is null where it lacks a fifth or more of the bulk's anions. A contact is a pair within 1.2 times the sum of its covalent radii, and isn't a bond where anions lie between two metals.", "known_errors": "These ideal interfaces miss our marks against measured ones, which are rough, oxidised and full of defects. Our 52 barriers with HSE06's edges are a mean of 0.6 eV (28%) off, counting three that we couldn't calculate as wholly wrong, and their changes between electrodes 0.47 eV (94%), with 71% of signs right. In GaN the Fermi level always came out too near the valence band, by up to 1.2 eV. In our own tests, HSE06 in the whole stack differed from its edges alone by a mean of 0.15 eV, and by up to 0.7 (25%). An electrode twice as thick moved two stacks' barriers by up to 0.07 eV (3%), and Quantum ESPRESSO matched VASP's PBEsol barriers to a mean of 0.01 eV (under 1%). The barriers' changes on switching also miss our mark. Eight are a mean of 0.7 eV (130%) from measured ones, which is worse than guessing no change. SrRuO₃'s screening length on BaTiO₃ is 2.1 and 3.4 times two measured ones. An electrode twice as thick moved two stacks' changes by 0.05 eV (14 and 10%). Faces of nearly the same energy can have very different barriers, and the search can miss a lower one. Between HfO₂, Hf₀.₅Zr₀.₅O₂ and ZrO₂ on one electrode, beyond the usual shift between those films, 30% of the barriers differed by over 0.25 eV (14% of their mean), and the worst by 2.5 eV, which can reverse the change on switching. So such a difference may come from the face that was found, and not from the film or electrode.", "numerical_checks": "The relaxation took 5 DFT points, and left a largest force of 0.020 eV/Å. A single point with spin ended with no moment over 0.05 µB. A finer k-mesh moves PBEsol's barriers by up to 0.022 eV (0.6% of its gap), and the voltage across the film from -0.237 to -0.251 V (by 6%).", "doubts": ["The electrode is strained by up to 5.4%."], "the_film's_bulk": {"lattice": "stress-free", "atoms_in_its_cell": 12, "that_cell's_r²SCAN+rVV10_edges_A": [5.245, 5.035, 5.057], "angles_deg": [90.0, 90.0, 90.0], "gaps_eV": {"r²SCAN+rVV10": 4.59, "PBEsol": 4.03, "LDA": 3.97, "RPBE": 4.14, "TASK": 5.33, "HSE06": 5.75}, "the_polar_phase's_r²SCAN+rVV10_polarisation_across_the_film_uC_per_cm2": 31.9, "its_PBEsol_optical_permittivity": 5.31}, "the_electrodes": {"crystal": "NiAs-type MoN", "face": "Mo-ended MoN(0001)", "r²SCAN+rVV10_bulk_a_b_c_A": [2.852, 2.852, 5.681], "principal_strains_to_fit_the_film_percent": [-2.9, -5.4], "atomic_planes": 9, "atoms_in_its_first_plane": {"Mo": 7}}, "on_switching": {"about": "The downward state is the upward one inverted. Each polarity has its own lowest interfaces, so these include any change in their bonding or registry, which a real electrode may not follow. The effective screening length is ε₀ times the barrier's change over the displacement field's, and is negative where that bonding outweighs the imperfect screening.", "either_electrode": {"electron_barrier_with_the_polarisation_pointing_away_less_towards_it_eV": {"r²SCAN+rVV10": 0.26, "PBEsol": 0.24, "LDA": 0.24, "RPBE": 0.25, "TASK": 0.3, "the_methods_agree_in_sign": "yes", "PBEsol_on_a_finer_k-mesh": 0.25}, "r²SCAN+rVV10_effective_screening_length_A": 0.042}}, "polarised_upwards": {"outcome": "It stays polar, with 89% of the bulk's polarisation across its middle.", "between_the_outermost_cation_planes_A": 14.8, "barriers_at_the_bottom_and_top_eV": {"HSE06's edges on r²SCAN+rVV10's line-up": {"for_electrons": [1.84, 1.57], "for_holes": [3.91, 4.17]}, "r²SCAN+rVV10": {"for_electrons": [1.42, 1.15], "for_holes": [3.17, 3.43]}, "PBEsol": {"for_electrons": [1.2, 0.97], "for_holes": [2.81, 3.05]}, "LDA": {"for_electrons": [1.16, 0.92], "for_holes": [2.81, 3.05]}, "RPBE": {"for_electrons": [1.28, 1.03], "for_holes": [2.85, 3.1]}, "TASK": {"for_electrons": [1.74, 1.43], "for_holes": [3.58, 3.88]}, "PBEsol_on_a_finer_k-mesh": {"for_electrons": [1.23, 0.98], "for_holes": [2.79, 3.04]}}, "upward_field_in_the_film_MV_per_cm": {"r²SCAN+rVV10": -1.8, "PBEsol": -1.6, "LDA": -1.6, "RPBE": -1.7, "TASK": -2.0}, "r²SCAN+rVV10_in_the_middle": {"upward_polarisation_of_its_structure_at_no_field_uC_per_cm2": 28.3, "upward_displacement_field_uC_per_cm2": 27.5, "strain_across_the_film_percent": 0.1}, "r²SCAN+rVV10_cation_planes_from_the_bottom": {"height_A": [0.0, 2.98, 5.93, 8.89, 11.84, 14.8], "cations'_offset_above_their_layer's_anions_A": [0.15, 0.16, 0.15, 0.15, 0.15, 0.11], "that_offset_in_the_bulk_A": [0.17, 0.17, 0.17, 0.17, 0.17, 0.17], "states_at_the_Fermi_level_per_eV_and_cation": [0.053, 0.0031, 0.00019, 0.00038, 0.0091, 0.16], "nearest_phase_of_each_layer": ["polar upwards, but distorted", "polar upwards", "polar upwards", "polar upwards", "polar upwards", "polar upwards, but distorted"], "cations'_mean_Bader_charge_e": [2.5, 2.67, 2.67, 2.67, 2.67, 2.39]}, "r²SCAN+rVV10_interfaces": {"bottom": {"outermost_cations_to_the_electrode's_first_plane_A": 2.84, "that_plane's_buckling_A": 0.23, "outermost_non-metals'_heights_beyond_those_cations_A": {"O": [0.61, 0.71, 0.82, 1.18]}, "contacts_from_the_film_to_the_electrode": [{"pair": "O–Mo", "per_nm2": 15.5, "shortest_and_mean_A": [2.02, 2.22]}, {"pair": "Zr–Mo", "per_nm2": 15.5, "shortest_and_mean_A": [2.95, 3.33]}, {"pair": "Hf–Mo", "per_nm2": 15.5, "shortest_and_mean_A": [2.99, 3.39]}], "Bader_charge_of_the_electrode's_nearer_half_e_per_nm2": 2.14, "outermost_non-metals'_mean_Bader_charges_e": {"O": -1.28}, "search": "PET-MAD relaxed 192 structures, and DFT tried 4. In J/m² over the chosen one they had 0.00, 0.06, 0.21, 0.08 in r²SCAN+rVV10, roughly, and 0.00, 0.05, 0.11, 0.21 on PET-MAD."}, "top": {"outermost_cations_to_the_electrode's_first_plane_A": 2.71, "that_plane's_buckling_A": 0.21, "outermost_non-metals'_heights_beyond_those_cations_A": {"O": [0.17, 0.45, 1.04, 1.11]}, "contacts_from_the_film_to_the_electrode": [{"pair": "O–Mo", "per_nm2": 17.7, "shortest_and_mean_A": [2.16, 2.29]}, {"pair": "Zr–Mo", "per_nm2": 19.9, "shortest_and_mean_A": [2.78, 3.4]}, {"pair": "Hf–Mo", "per_nm2": 17.7, "shortest_and_mean_A": [2.9, 3.34]}], "Bader_charge_of_the_electrode's_nearer_half_e_per_nm2": 1.13, "outermost_non-metals'_mean_Bader_charges_e": {"O": -1.31}, "search": "PET-MAD relaxed 192 structures, and DFT tried 4. In J/m² over the chosen one they had 0.00, 0.18, 0.17, 0.10 in r²SCAN+rVV10, roughly, and 0.00, 0.15, 0.15, 0.18 on PET-MAD."}}, "r²SCAN+rVV10_structure": {"formula": "O48Hf12Zr12Mo35N28", "cell_A": [[-3.486, 6.227, 0.0], [-7.27, 0.0, 0.0], [0.396, 2.331, 32.044]], "only_these_atoms_are_printed": "those from 0.7 Å inside the outermost cations' planes to 3.7 Å outside", "atoms_x_y_z_A": "Mo -6.48 0.05 -2.97; Mo -5.93 2.61 -2.92; Mo -3.99 0.94 -2.87; Mo -7.95 4.41 -2.84; Mo -1.32 1.74 -2.79; Mo -3.33 3.64 -2.76; Mo -5.39 5.34 -2.74; O -5.59 1.12 -1.18; O -7.78 4.37 -0.82; O -1.14 1.54 -0.71; O -3.30 4.13 -0.61; O -5.42 5.29 -0.45; Hf -3.51 6.16 -0.10; Zr -7.25 6.21 -0.09; Zr -5.20 3.18 -0.04; Hf -8.97 3.17 0.23; O -3.61 1.96 0.61; O -5.03 5.46 14.12; Hf -6.71 4.31 14.67; Zr -3.26 4.30 14.79; Zr -1.00 1.26 14.88; Hf -4.89 1.33 14.88; O -8.60 3.57 14.97; O -6.57 0.04 15.25; O -5.08 3.46 15.84; O -2.98 1.65 15.92; Mo -10.20 5.96 17.39; Mo -8.21 4.09 17.41; Mo -5.56 4.94 17.52; Mo -4.02 0.55 17.53; Mo -6.11 2.38 17.53; Mo -3.51 3.20 17.57; Mo -1.55 1.43 17.60"}}, "run_times": ["r²SCAN+rVV10 relaxation of the film's bulk crystal in VASP (12 atoms): 830 s on 32 vCPUs (AMD EPYC).", "r²SCAN+rVV10, PBEsol, LDA, RPBE, TASK band edges of the film's bulk crystal in VASP (12 atoms): 117 s on 32 vCPUs (AMD EPYC).", "HSE06 band edges of the film's bulk crystal in VASP (12 atoms): 3,415 s on 32 vCPUs (AMD EPYC).", "r²SCAN+rVV10 Berry phases and PBEsol optical permittivity of the film's bulk crystal in VASP (12 atoms): 938 s on 32 vCPUs (AMD EPYC).", "r²SCAN+rVV10 relaxation of an electrode's bulk crystal in VASP (4 atoms): 337 s on 16 vCPUs (Intel Xeon).", "search for an interface's structure with the learned potential PET-MAD, 2 runs (99 atoms): 507 to 526 s each on 32 vCPUs (AMD EPYC).", "first relaxation of a capacitor with the learned potential PET-MAD, 8 runs (111 to 135 atoms): 10 to 28 s each on 8 vCPUs (AMD EPYC, Intel Xeon).", "r²SCAN+rVV10 relaxation of a capacitor in VASP, with steps from PET-MAD, 8 runs (111 to 135 atoms): 1,383 to 2,913 s each on 32 vCPUs (AMD EPYC, Intel Xeon).", "r²SCAN+rVV10 single point of a capacitor in VASP, with Bader charges by critic2 (135 atoms): 1,007 s on 32 vCPUs (AMD EPYC).", "PBEsol, LDA, RPBE single points of a capacitor in VASP (135 atoms): 818 s on 32 vCPUs (AMD EPYC).", "PBEsol single point of a capacitor in VASP (135 atoms): 618 s on 32 vCPUs (Intel Xeon).", "r²SCAN+rVV10 single point of a capacitor with spin in VASP (135 atoms): 2,559 s on 32 vCPUs (AMD EPYC).", "TASK single point of a capacitor in VASP (135 atoms): 1,194 s on 32 vCPUs (AMD EPYC).", "r²SCAN+rVV10 band edges and Berry phase of a crystal that repeats the film's middle in VASP (12 atoms): 103 s on 32 vCPUs (Intel Xeon)."]}